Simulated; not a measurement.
{"formula": "CaRu4Si2", "space_group": "Cmmm", "property": "electric field gradients and quadrupole couplings", "method": {"name": "r²SCAN", "program": "dft", "known_error": "In our tests on 74 crystals, 83 quadrupole couplings of various elements lay typically 10% from the measured ones, and within 25% four times in five, though small ones can be far off."}, "notes": ["The gradients are for atoms at rest. Vzz is the tensor's principal value of largest size. A coupling is the size of eQVzz/h, for the isotope's tabulated quadrupole moment Q (Stone, IAEA, INDC(NDS)-0833, 2021). A site's number counts its element's sites in the structure's order."], "caution": "Some of these results are doubtful; see the notes after them.", "structure": {"cell": {"a": 3.97, "b": 13.975, "c": 3.946}, "sites": [["Ca", "2a", 0, 0, 0], ["Ru", "4i", 0, 0.3082, 0], ["Ru", "4j", 0, 0.1883, 0.5], ["Si", "4j", 0, 0.4121, 0.5]], "relaxed_in": "r²SCAN", "starting_structure": "a calculated one from the Alexandria database"}, "values": {"sites": {"Ca": {"Vzz_1e21_V_per_m2": -2.42, "asymmetry": 0.05, "Vzz_axis": "along b", "isotope": "43Ca", "quadrupole_coupling_size_MHz": 2.39, "highest_NQR_line_MHz": 0.512}, "Ru1": {"Vzz_1e21_V_per_m2": 4.35, "asymmetry": 0.62, "isotope": "101Ru", "quadrupole_coupling_size_MHz": 48.4, "highest_NQR_line_MHz": 13.6}, "Ru2": {"Vzz_1e21_V_per_m2": 4.4, "asymmetry": 0.06, "isotope": "101Ru", "quadrupole_coupling_size_MHz": 49.0, "highest_NQR_line_MHz": 14.7}, "Si": {"Vzz_1e21_V_per_m2": -0.36, "asymmetry": 0.57}}}, "ground_state": {"method": "r²SCAN", "program": "dft", "energy_above_hull_meV_per_atom": 72, "magnetic_order": "none"}, "notes_on_the_results": {"notes": ["At Ru1, Ru2 and Si, a coarser mesh of k-points may change the gradient by up to a quarter, or by 0.04 × 10²¹ V/m² where it is small."]}, "run_times": {"this_property": ["r²SCAN single point with electric field gradients, 2 runs (7 atoms): 12 s (1,728 k-points) and 21 s (3,822 k-points) on 16 vCPUs (Intel Xeon)."]}}